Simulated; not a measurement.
{"formula": "NaAlO2", "space_group": "Pna2_1", "property": "electric field gradients and quadrupole couplings", "method": {"name": "r²SCAN", "program": "dft", "known_error": "In our tests on 74 crystals, 83 quadrupole couplings of various elements lay typically 10% from the measured ones, and within 25% four times in five, though small ones can be far off."}, "notes": ["The gradients are for atoms at rest. Vzz is the tensor's principal value of largest size. A coupling is the size of eQVzz/h, for the isotope's tabulated quadrupole moment Q (Stone, IAEA, INDC(NDS)-0833, 2021). A site's number counts its element's sites in the structure's order.", "The remaining notes are on the crystal's structure and ground state.", "The gap in r²SCAN is typically 20 to 30% too narrow, by our tests."], "caution": "Some of these results are doubtful; see the notes after them.", "values": {"sites": {"Na": {"Vzz_1e21_V_per_m2": -0.89, "asymmetry": 0.52, "isotope": "23Na", "quadrupole_coupling_size_MHz": 2.24, "highest_NQR_line_MHz": 1.17}, "Al": {"Vzz_1e21_V_per_m2": 0.21, "asymmetry": 0.84, "Vzz_axis": "at 82° to its shortest bond (to O)", "isotope": "27Al", "quadrupole_coupling_size_MHz": 0.744, "highest_NQR_line_MHz": 0.202}, "O1": {"Vzz_1e21_V_per_m2": 2.92, "asymmetry": 0.32, "isotope": "17O", "quadrupole_coupling_size_MHz": 1.81, "highest_NQR_line_MHz": 0.531}, "O2": {"Vzz_1e21_V_per_m2": 2.91, "asymmetry": 0.19, "isotope": "17O", "quadrupole_coupling_size_MHz": 1.8, "highest_NQR_line_MHz": 0.537}}}, "structure": {"cell": {"a": 5.388, "b": 7.007, "c": 5.202}, "sites": [["Na", "4a", 0.0674, 0.1227, 0], ["Al", "4a", 0.0621, 0.6259, 0.0174], ["O", "4a", 0.0333, 0.5785, 0.3487], ["O", "4a", 0.1229, 0.1728, 0.4454]], "relaxed_in": "r²SCAN", "starting_structure": "a calculated one from the Materials Project"}, "ground_state": {"method": "r²SCAN", "program": "dft", "energy_above_hull_meV_per_atom": 0, "magnetic_order": "none"}, "notes_on_the_results": {"notes": ["By Löwdin's projections, Al's p orbital along the axis of Vzz holds 0.42 electrons, and the two across it 0.42 each on average. These counts move charge from anions to cations, so they compare only between sites with like neighbours, and to about 0.03 electron. In our tests an imbalance of under 0.2 electron followed the gradient poorly.", "Where the asymmetry is near 1, Vzz's sign and axis say little."]}, "run_times": {"this_property": ["r²SCAN single point with electric field gradients (16 atoms, 200 k-points): 19 s on 4 vCPUs (AMD EPYC).", "r²SCAN single point (16 atoms, 200 k-points): 15 s on 4 vCPUs (AMD EPYC).", "Together these used 2.3 vCPU-minutes."]}}